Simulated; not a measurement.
{"series": "Wet etching of SiF₃–NHSiH₃, with 6 further water molecules", "what_changes": "the etchant", "about": "These values are gathered from the members' own records, and the series may have further members that aren't given here. A pair of members is compared in the methods that have both. The methods disagree on it if two put it in opposite orders, each by more than any stated margin, and it's otherwise too close to tell if one is within that margin. Signs are counted likewise. A percentage is null where the mean size is within the margin. Agreement between methods doesn't show that they're right.", "quantities": [{"quantity": "the free-energy barrier at 25 °C, in kJ/mol, as the largest rise from the separate reactants, their complex or an intermediate", "methods_and_checks": ["Each cluster is a free molecule, whose name gives the bond that breaks after a dash, or as atoms 1 and 2 of its SMILES, and one step's rate isn't a film's etch rate. The functionals' values are def2-TZVPD single points by PySCF 2.15.1, in SMD water unless another continuum is named, on B3LYP-D4's structures, which a learned potential proposed, and with B3LYP-D4's vibrations. Any CCSD(T) is Psi4 1.11's DLPNO, with MP2's correction to the basis limit and ωB97M-V's solvation. The separate reactants are the cluster alone, and the etchant with its waters, each at 1 mol/L but for water, which is pure. Every method's barrier is along the path whose top is the lowest found by ωB97M-V, though it may start from a minimum beside that path, and every method's highest free energy is on that same path, which needn't be the lowest by the other methods. These calculations missed their check against measurements. ωB97M-V's barriers are 13 kJ/mol (17%) off on average for molecules in water, and order 49 of 53 clearly different pairs rightly, but its differences are about as far off as the measured ones are large. Against films' etch rates it's 27 kJ/mol (30%) off for Si, Ge and their compounds, and 44 (54%) too low for metals' oxides. It orders only 24 of 35 clear pairs of films rightly, and wrongly makes nitride faster than silica in dilute HF, and Ge slower than Si in H₂O₂.", {"for": ["OH⁻", "H₃O⁺ (hydrolysis)"], "about": "Water's own path also runs in such a bath, so a barrier above water's doesn't mean that this etchant slows the step."}], "members": [{"member": "water", "note": "Associative. Its record lists a doubt.", "PBE0-D3(BJ)": 25.6, "r²SCAN-D4": 24.2, "LC-ωPBE-D3(BJ)": 26.8, "ωB97M-V in C-PCM": 31.9}, {"member": "OH⁻", "note": "Associative.", "LC-ωPBE-D3(BJ)": 53.3, "ωB97M-V in C-PCM": 62.4}, {"member": "H₃O⁺ (hydrolysis)", "note": "Associative.", "PBE0-D3(BJ)": 40.7, "r²SCAN-D4": 35.0, "LC-ωPBE-D3(BJ)": 45.1, "ωB97M-V in C-PCM": 49.8}, {"member": "HF", "note": "Associative.", "PBE0-D3(BJ)": 37.0, "r²SCAN-D4": 32.7, "LC-ωPBE-D3(BJ)": 41.6, "ωB97M-V in C-PCM": 48.9}, {"member": "F⁻", "note": "Associative.", "PBE0-D3(BJ)": 37.3, "r²SCAN-D4": 33.6, "LC-ωPBE-D3(BJ)": 42.1, "ωB97M-V in C-PCM": 36.0}, {"member": "HF₂⁻", "note": "Associative. Its record lists a doubt.", "PBE0-D3(BJ)": 32.7, "r²SCAN-D4": 35.8, "LC-ωPBE-D3(BJ)": 32.9, "ωB97M-V in C-PCM": 42.7}, {"member": "H₃PO₄", "note": "Associative.", "PBE0-D3(BJ)": 40.9, "r²SCAN-D4": 40.0, "LC-ωPBE-D3(BJ)": 45.7, "ωB97M-V in C-PCM": 52.5}]}, {"quantity": "the path's highest free energy above the separate reactants at 25 °C, in kJ/mol", "methods_and_checks": ["Each cluster is a free molecule, whose name gives the bond that breaks after a dash, or as atoms 1 and 2 of its SMILES, and one step's rate isn't a film's etch rate. The functionals' values are def2-TZVPD single points by PySCF 2.15.1, in SMD water unless another continuum is named, on B3LYP-D4's structures, which a learned potential proposed, and with B3LYP-D4's vibrations. Any CCSD(T) is Psi4 1.11's DLPNO, with MP2's correction to the basis limit and ωB97M-V's solvation. The separate reactants are the cluster alone, and the etchant with its waters, each at 1 mol/L but for water, which is pure. Every method's barrier is along the path whose top is the lowest found by ωB97M-V, though it may start from a minimum beside that path, and every method's highest free energy is on that same path, which needn't be the lowest by the other methods. These calculations missed their check against measurements. ωB97M-V's barriers are 13 kJ/mol (17%) off on average for molecules in water, and order 49 of 53 clearly different pairs rightly, but its differences are about as far off as the measured ones are large. Against films' etch rates it's 27 kJ/mol (30%) off for Si, Ge and their compounds, and 44 (54%) too low for metals' oxides. It orders only 24 of 35 clear pairs of films rightly, and wrongly makes nitride faster than silica in dilute HF, and Ge slower than Si in H₂O₂.", {"for": ["OH⁻", "H₃O⁺ (hydrolysis)"], "about": "Water's own path also runs in such a bath, so a barrier above water's doesn't mean that this etchant slows the step."}], "members": [{"member": "water", "PBE0-D3(BJ)": 25.6, "r²SCAN-D4": 24.2, "LC-ωPBE-D3(BJ)": 26.8, "ωB97M-V in C-PCM": 31.9}, {"member": "OH⁻", "PBE0-D3(BJ)": 37.5, "r²SCAN-D4": 33.0, "LC-ωPBE-D3(BJ)": 42.4, "ωB97M-V in C-PCM": 36.3}, {"member": "H₃O⁺ (hydrolysis)", "PBE0-D3(BJ)": 40.7, "r²SCAN-D4": 35.0, "LC-ωPBE-D3(BJ)": 45.1, "ωB97M-V in C-PCM": 49.8}, {"member": "HF", "PBE0-D3(BJ)": 37.0, "r²SCAN-D4": 29.9, "LC-ωPBE-D3(BJ)": 38.9, "ωB97M-V in C-PCM": 48.9}, {"member": "F⁻", "PBE0-D3(BJ)": 37.3, "r²SCAN-D4": 33.6, "LC-ωPBE-D3(BJ)": 42.1, "ωB97M-V in C-PCM": 36.0}, {"member": "HF₂⁻", "PBE0-D3(BJ)": 32.7, "r²SCAN-D4": 35.8, "LC-ωPBE-D3(BJ)": 30.2, "ωB97M-V in C-PCM": 42.7}, {"member": "H₃PO₄", "PBE0-D3(BJ)": 38.5, "r²SCAN-D4": 31.2, "LC-ωPBE-D3(BJ)": 36.1, "ωB97M-V in C-PCM": 52.5}]}, {"quantity": "the free energy of the whole reaction with the neutral reagent, between separate molecules with no explicit water at 25 °C, in kJ/mol", "methods_and_checks": ["Each cluster is a free molecule, whose name gives the bond that breaks after a dash, or as atoms 1 and 2 of its SMILES, and one step's rate isn't a film's etch rate. The functionals' values are def2-TZVPD single points by PySCF 2.15.1, in SMD water unless another continuum is named, on B3LYP-D4's structures, which a learned potential proposed, and with B3LYP-D4's vibrations. Any CCSD(T) is Psi4 1.11's DLPNO, with MP2's correction to the basis limit and ωB97M-V's solvation. The separate reactants are the cluster alone, and the etchant with its waters, each at 1 mol/L but for water, which is pure.", "Against eight measured equilibria, ωB97M-V's net reactions are 28 kJ/mol (109%) too favourable for the four in which HF replaces a borate's OH, and 6 (47%) off on average for the rest.", {"for": ["HF"], "about": "Against the NBS tables (Wagman et al., J. Phys. Chem. Ref. Data 11, Suppl. 2, 1982), ωB97M-V in SMD hydrates a lone HF 14 kJ/mol (43%) too weakly, and a water 4 kJ/mol (16%) too strongly, which by itself makes the side with HF too high."}], "members": [{"member": "water", "ωB97M-V": -30.4, "PBE0-D3(BJ)": -28.5, "r²SCAN-D4": -34.3, "LC-ωPBE-D3(BJ)": -26.5, "CCSD(T)": -30.7, "ωB97M-V in C-PCM": -35.9}, {"member": "HF", "ωB97M-V": -42.2, "PBE0-D3(BJ)": -39.2, "r²SCAN-D4": -49.1, "LC-ωPBE-D3(BJ)": -36.0, "CCSD(T)": -45.0, "ωB97M-V in C-PCM": -45.2}, {"member": "H₃PO₄", "ωB97M-V": -6.0, "PBE0-D3(BJ)": -4.5, "r²SCAN-D4": -9.4, "LC-ωPBE-D3(BJ)": -3.5, "CCSD(T)": -8.1, "ωB97M-V in C-PCM": -10.7}], "agreement": {"margin": 4.0, "all methods": {"on_each_member's_sign": {"agree": 2, "disagree": 0, "too_close_to_tell": 1}, "on_each_pair's_order": {"agree": 3, "disagree": 0}}, "PBE0-D3(BJ) against ωB97M-V": {"on_each_member's_sign": {"agree": 3, "disagree": 0}, "on_each_pair's_order": {"agree": 3, "disagree": 0}, "mean_difference": 2.13, "mean_absolute_difference_as_percent_of_the_mean_size": 8.1, "mean_absolute_difference_in_changes_between_members_as_percent_of_their_mean_size": 4.1}, "r²SCAN-D4 against ωB97M-V": {"on_each_member's_sign": {"agree": 3, "disagree": 0}, "on_each_pair's_order": {"agree": 3, "disagree": 0}, "mean_difference": -4.73, "mean_absolute_difference_as_percent_of_the_mean_size": 18.1, "mean_absolute_difference_in_changes_between_members_as_percent_of_their_mean_size": 9.7}, "LC-ωPBE-D3(BJ) against ωB97M-V": {"on_each_member's_sign": {"agree": 2, "disagree": 0, "too_close_to_tell": 1}, "on_each_pair's_order": {"agree": 3, "disagree": 0}, "mean_difference": 4.2, "mean_absolute_difference_as_percent_of_the_mean_size": 16.0, "mean_absolute_difference_in_changes_between_members_as_percent_of_their_mean_size": 10.2}, "CCSD(T) against ωB97M-V": {"on_each_member's_sign": {"agree": 3, "disagree": 0}, "on_each_pair's_order": {"agree": 3, "disagree": 0}, "mean_difference": -1.73, "mean_absolute_difference_as_percent_of_the_mean_size": 6.6, "mean_absolute_difference_in_changes_between_members_as_percent_of_their_mean_size": 6.9}, "ωB97M-V in C-PCM against ωB97M-V": {"on_each_member's_sign": {"agree": 3, "disagree": 0}, "on_each_pair's_order": {"agree": 3, "disagree": 0}, "mean_difference": -4.4, "mean_absolute_difference_as_percent_of_the_mean_size": 16.8, "mean_absolute_difference_in_changes_between_members_as_percent_of_their_mean_size": 6.9}}}]}